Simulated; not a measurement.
{"formula": "HfPd7", "space_group": "Fm-3m", "property": "relaxed structure and formation energy", "method": {"name": "r²SCAN", "program": "dft", "known_error": "On alloys and other crystals with few anions or none in our tests, it missed measured formation enthalpies by 0.05 eV per atom and volumes by 1.5% on average. Its competing phases and elements may have used any of our builds. Put on one zero, their energies agreed within 0.13 meV per atom in nine of ten, but about one magnetic run in fifty ended in another state."}, "notes": ["A learned potential took the relaxation's first steps, and DFT finished it. No distortion of lower symmetry was looked for, except any that an order of spins or orbitals brings, so the crystal may be unstable against one.", "The values with spin–orbit coupling rest on a further run, with no atom moved. All the others leave it out.", "The hull is built from a list of measured and predicted phases of these elements, in the same method. Most of those were relaxed by a learned potential and then loosely by DFT, which in a few left the potential's cell as it was.", "In our tests the cohesive energies of 22 transition metals missed by 0.4 eV per atom on average, and a compound carries its elements' errors in proportion.", "The states at the Fermi level are averaged over about 0.1 eV.", "A label such as Pd1 counts that element's sites, in the structure's order.", "The formation energy is relative to hcp Hf and fcc Pd (ferromagnetic in r²SCAN, unlike the real metal; the moments lower that metal by about 10 meV per Pd atom)."], "structure": {"cell": {"a": 7.895}, "sites": [["Hf", "4a", 0, 0, 0], ["Pd", "4b", 0.5, 0.5, 0.5], ["Pd", "24d", 0, 0.25, 0.25]], "relaxed_in": "r²SCAN", "before_relaxation": {"source": "a calculated one from the Open Quantum Materials Database", "space_group": "Fm-3m", "cell": {"a": 7.928}, "sites": [["Hf", "4a", 0, 0, 0], ["Pd", "4b", 0.5, 0.5, 0.5], ["Pd", "24d", 0, 0.25, 0.25]]}}, "values": {"formation_energy_eV_per_atom": -0.44, "energy_above_hull_meV_per_atom": 60, "cohesive_energy_eV_per_atom": 4.82, "band_gap_eV": 0.0, "states_at_fermi_level_per_eV_per_atom": 0.72, "unenhanced_sommerfeld_coefficient_mJ_per_K2_per_mol_of_atoms": 1.71, "density_g_per_cm3": 12.46, "volume_Å3_per_atom": 15.38, "magnetic_order": "none", "formation_energy_with_spin_orbit_eV_per_atom": -0.439, "band_gap_with_spin_orbit_eV": 0.0, "states_at_fermi_level_with_spin_orbit_per_eV_per_atom": 0.72, "dimensions_of_bonding": 3, "is_polar": false, "nearest_neighbours_Å": {"Hf–Pd": 2.79, "Pd–Pd": 2.79}, "neighbours": {"Hf": "12 Pd at 2.79 Å [cuboctahedron]", "Pd1": "12 Pd at 2.79 Å [cuboctahedron]", "Pd2": "2 Hf at 2.79 Å and 10 Pd at 2.79 Å [cuboctahedron]"}, "lowest_mixture_of_other_formulas": [{"formula": "HfPd8", "space_group": "I4/mmm", "share_of_atoms": 0.75, "formation_energy_eV_per_atom": -0.453, "structure_is_from": "Alexandria"}, {"formula": "HfPd5", "space_group": "Cmmm", "share_of_atoms": 0.25, "formation_energy_eV_per_atom": -0.64, "structure_is_from": "the Materials Project"}], "energy_above_that_mixture_meV_per_atom": 60}, "notes_on_the_results": {"notes": ["Another structure of this formula, one from Alexandria in space group I4/mmm, lies 50 meV per atom below the crystal. That structure has a formation energy of −0.490 eV per atom and 15.4 Å³ per atom, and is listed with 8 atoms in its primitive cell. On its own mesh of k-points, that structure's gap is zero in r²SCAN.", "No lower state came from starting with parallel or opposed spins. The first, coarse run had moments, which died in the relaxation."]}, "run_times": {"relaxation_and_ground_state": ["The learned potential PET-MAD, first guess at the structure, which DFT may not use (8 atoms): 10 s on 4 vCPUs (Intel Xeon).", "r²SCAN single point, 8 runs (8 atoms): from 6 s (7×7×7 k-mesh, light settings) to 16 s (7×7×7 k-mesh, spin-polarised, light settings) on 4 vCPUs (Intel Xeon), summing to 75 s.", "r²SCAN single point, 2 runs (16 atoms, spin-polarised, light settings): 7 s (256 k-points) and 15 s (216 k-points) on 16 vCPUs.", "r²SCAN relaxation, 2 runs (8 atoms, 7×7×7 k-mesh, spin-polarised, 4 steps): 25 to 26 s each on 4 vCPUs (Intel Xeon).", "r²SCAN single point with band energies (8 atoms, 7×7×7 k-mesh, bands at 72 k-points): 15 s on 4 vCPUs (Intel Xeon).", "r²SCAN single point with density of states (8 atoms, 6×6×6 k-mesh, 12×12×12 k-mesh for the density of states): 19 s on 4 vCPUs (Intel Xeon).", "r²SCAN+SOC single point with density of states (8 atoms, 6×6×6 k-mesh, 12×12×12 k-mesh for the density of states): 18 s on 16 vCPUs (Intel Xeon).", "Together these used 22 vCPU-minutes."]}}